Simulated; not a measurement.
{"formula": "HoInTe2", "space_group": "R-3m", "property": "orbital make-up of the electronic states", "method": {"name": "r²SCAN+rVV10, with Löwdin's projections of the states", "program": "our DFT code", "known_error": "In our tests on 61 crystals, our DFT code and VASP agreed within 0.05 eV on a centre and 1 point on a share nine times in ten, but another choice of orbitals often changes a share by 10 to 60% of itself, and typically moves a centre by 0.1 eV, or by 0.3 for an early metal's d and 0.7 for a metal's p."}, "notes": ["Our DFT code projects the states on free atoms' orbitals, made orthogonal by Löwdin's method, and our own script averages over energy, so counts and shares are approximate.", "A shell's centre is the mean energy of the middle 80% of its filled states, over all its element's atoms, and its marks are the means around their 10% and 90% points. Its count includes its share of the bonds, so a formally empty shell has one too.", "Energies are from the Fermi level, and states are counted down to −17 eV. A shell may have gaps between its marks, so its centre is a mean and needn't be a level. Weight in a distant band can pull a mark far out, and the centre too.", "Densities of states are of both spins, and are converged to about 5%, except beside narrow peaks and in dips. Those at the Fermi level are averaged over about 0.1 eV, so beside a steep edge they take in its tail.", "The rest of the states lies in shells that aren't named, such as most elements' outer s, or in no orbital, as between the atoms. Most metals' empty p shells aren't projected on, so their neighbours' counts and shares take in part of that weight.", "The d shell of Ho is wide enough to take in part of the neighbours' states, so its weight in the filled states and at the Fermi level can be too high.", "These states are calculated without spin–orbit coupling, which would split In 5p and Te 5p.", "The remaining notes are on the crystal's structure and ground state.", "Ho is calculated as trivalent, with its 4f electrons held in the core, so their moment and levels are left out. Its PAW file is pslibrary's, regenerated with an added f projector that was set by agreement with VASP.", "The ground state's values with spin–orbit coupling are our DFT code's without it, plus the changes that VASP finds in r²SCAN, since our DFT code can't add it with our PAW files that hold 4f electrons in the core."], "caution": "Some of these results are doubtful; see the notes after them.", "values": {"filled_shells": {"Ho 5d": {"electrons_per_atom": 1.9, "centre_eV": null, "lower_mark_eV": null, "upper_mark_eV": -2.0}, "In 5s": {"electrons_per_atom": 1.9, "centre_eV": -4.49, "lower_mark_eV": -6.6, "upper_mark_eV": -1.7}, "In 5p": {"electrons_per_atom": 1.1, "centre_eV": null, "lower_mark_eV": null, "upper_mark_eV": -3.0}, "Te 5s": {"electrons_per_atom": 1.7, "centre_eV": -12.1, "lower_mark_eV": -12.5, "upper_mark_eV": -10.7}, "Te 5p": {"electrons_per_atom": 4.5, "centre_eV": -3.65, "lower_mark_eV": -5.6, "upper_mark_eV": -2.2}}, "states_at_the_fermi_level_per_eV_per_atom": 0.018, "mean_states_per_eV_per_atom_in_ranges_from_the_fermi_level": {"−1.5 to 0 eV": 0.05, "−0.3 to 0 eV": 0.007, "0 to 0.3 eV": 0.24, "0 to 1.5 eV": 0.68}, "shares_at_the_fermi_level_percent": {"Ho 5d": 76, "Te 5p": 9, "In 5p": 2, "In 5s": 1, "Te 5s": 1, "the rest": 11}, "states_at_the_fermi_level_per_eV_per_atom_of_its_element": {"Ho 5d": 0.056, "In 5s": 0.001, "In 5p": 0.001, "Te 5s": 0.0, "Te 5p": 0.003}}, "structure": {"cell": {"a": 4.347, "c": 24.078}, "sites": [["Ho", "3a", 0, 0, 0], ["In", "3b", 0, 0, 0.5], ["Te", "6c", 0, 0, 0.2601]], "relaxed_in": "r²SCAN+rVV10", "starting_structure": "a calculated one, made by putting other elements into a structure from the Materials Project or the Crystallography Open Database and relaxing it with the learned potential PET-OMat"}, "ground_state": {"method": "r²SCAN+rVV10", "program": "our DFT code", "energy_above_hull_meV_per_atom": 21, "magnetic_order_without_4f_moments": "none"}, "notes_on_the_results": {"notes": ["Part of Ho 5d lies far down, among the s bands, which pull its lower mark down to −10.6 eV, and can pull its centre too, which comes out at −4.09 eV, so neither is given as a value.", "Part of In 5p lies far down, among the s bands, which pull its lower mark down to −12.2 eV, and can pull its centre too, which comes out at −5.57 eV, so neither is given as a value.", "Averaged over about 0.1 eV, the curve that gives the ranges' means has 0.067 at its own Fermi level, so the figures at the Fermi level depend much on how the states are smeared and sampled.", "Within 1.5 eV of the Fermi level the density of states, per eV and atom and averaged over about 0.1 eV, is highest (1.14) at +0.95 eV. Within 1.5 eV of the Fermi level it is lowest (0.007) at −0.15 eV.", "The remaining notes are on the crystal's structure and ground state.", "The ground state's bands, in r²SCAN+rVV10, touch or overlap only slightly, and that functional can close a real gap."]}, "run_times": {"this_property": ["Our DFT code, r²SCAN+rVV10 single point with density of states (4 atoms, 8×8×8 k-mesh, 18×18×18 k-mesh for the density of states): 20 s on 16 vCPUs (Intel Xeon)."]}}